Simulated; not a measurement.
{"material": "amorphous Ta₅₂Hf₄₈ oxide", "nominal_atomic_percent": {"Hf": 14.72, "O": 69.33, "Ta": 15.95}, "how_its_cells_were_made": "The learned potential PET-MAD-S 1.6 cooled 6 melts of about 100 atoms (starting temperature 4300 to 4500 K) at 95 to 99 K/ps, with its pressure corrected to DFT's, to 45% of their starting temperature, and then to 300 K in a few ps. VASP, in r²SCAN+rVV10 without spin, then relaxed each glass's atoms and volume at 0 K. Springs kept the hot anions from pairing. So fast a quench leaves more disorder than a real glass has, and the composition may really crystallise or unmix.", "cell": "Number 4 of 6. One cell's values scatter about the glass's.", "atoms_in_the_cell": {"Hf": 14, "O": 68, "Ta": 16}, "structure": {"method": "A learned potential's quench, last relaxed in r²SCAN+rVV10 by our DFT code.", "cubic_cell_side_angstrom": 10.915, "positions_angstrom": {"Hf": [[4.97, 6.87, 6.99], [5.86, 7.01, 3.41], [3.64, 10.27, 3.96], [10.51, 5.28, 0.92], [10.37, 3.43, 9.2], [5.62, 1.5, 10.57], [10.72, 9.12, 8.73], [4.33, 4.19, 8.83], [10.86, 9.44, 3.5], [4.89, 9.4, 0.6], [7.26, 8.64, 8.93], [6.57, 9.88, 5.4], [1.78, 4.95, 6.66], [0.62, 1.73, 1.34]], "O": [[4.72, 7.56, 1.79], [3.32, 5.43, 2.36], [0.93, 7.65, 7.86], [8.87, 5.9, 5.83], [9.27, 4.81, 10.21], [7.5, 2.12, 0.42], [5.2, 6.26, 5.19], [5.64, 0.19, 1.14], [8.4, 9.75, 6.4], [7.49, 6.81, 9.51], [9.84, 2.18, 6.59], [7.74, 0.81, 5.45], [10.43, 8.14, 5.14], [10.83, 2.47, 3.08], [3.44, 10.04, 2.03], [9.7, 0.01, 8.44], [9.94, 0.9, 0.54], [0.36, 3.44, 0.17], [7.5, 8.13, 4.57], [8.97, 4.29, 1.96], [10.32, 0.1, 4.63], [5.85, 5.42, 8.11], [9.17, 8.01, 7.94], [2.5, 3.77, 5.09], [5.09, 8.38, 8.84], [4.64, 2.86, 4.21], [3.05, 8.38, 0.07], [8.52, 4.28, 7.93], [1.95, 0.64, 0.15], [9.74, 7.08, 0.62], [5.07, 2.93, 1.18], [0.07, 4.29, 5.26], [0.46, 9.25, 10.6], [7.01, 2.37, 3.08], [2.13, 10.12, 8.73], [0.52, 5.25, 2.73], [0.88, 1.95, 8.84], [0.29, 9.94, 6.82], [6.7, 8.71, 0.12], [5.41, 2.51, 6.48], [2.9, 3.32, 7.48], [5.91, 4.87, 2.78], [2.81, 0.98, 4.88], [3.36, 5.75, 7.67], [7.8, 3.52, 5.31], [0.89, 10.83, 2.32], [6.92, 0.16, 9.53], [2.4, 2.94, 2.42], [8.88, 2.19, 9.15], [4.0, 5.39, 10.42], [4.33, 10.72, 9.86], [5.05, 8.84, 4.3], [9.21, 9.36, 2.34], [6.09, 3.32, 9.35], [1.92, 9.34, 4.56], [8.88, 9.38, 10.16], [6.81, 7.87, 6.98], [3.35, 8.52, 6.78], [0.16, 4.58, 7.74], [6.82, 4.91, 0.3], [7.45, 7.18, 2.2], [1.45, 6.07, 0.34], [1.09, 8.29, 2.19], [5.43, 0.42, 4.49], [3.47, 0.84, 7.47], [5.55, 10.25, 7.04], [1.75, 6.57, 5.47], [3.76, 2.38, 9.81]], "Ta": [[4.26, 3.77, 2.58], [4.04, 9.82, 8.09], [8.42, 8.26, 1.06], [8.7, 0.61, 10.05], [8.71, 7.71, 6.03], [1.43, 8.26, 6.16], [1.7, 9.55, 0.98], [6.53, 2.14, 4.85], [7.31, 3.62, 1.63], [2.42, 1.09, 9.23], [1.05, 3.79, 3.66], [9.31, 4.04, 6.25], [3.18, 6.48, 0.74], [7.38, 4.94, 9.42], [3.6, 2.26, 5.97], [9.69, 0.28, 6.34]]}}, "density": {"method": "The volume that VASP's r²SCAN+rVV10 gave after the learned potential's quench.", "known_error": "It was 4% from the measured density (root mean square) in 45 oxide glasses and dense films.", "g_per_cm3": 8.28}, "thermal_conductivity": {"method": "Calculated by the harmonic theory of Allen and Feldman, in r²SCAN+rVV10 without spin, by our plane-wave PAW DFT code. That relaxed the cell's atoms again at its volume, to 0.003 eV/Å, and found its force constants by perturbation theory, at 500 eV and Γ. They were interpolated to 4×4×4 wavevectors, with the long-ranged forces of the Born charges. A mode's diffusivity sums its couplings to the others by the heat flux, and we gave that sum's delta function a Gaussian's standard deviation of 1.1 meV, which is four spacings of the lower half of the modes. The modes have Bose–Einstein statistics, and the structure is frozen at every temperature. Anharmonicity, the long free paths of sound waves, any electrons' heat and a film's interfaces are left out.", "known_error": "It usually reads low, and it failed its check on films. For about 55 bulk oxide glasses at room temperature, it gave a median 0.8 of the measured value, and 0.65 to 1.1 for eight in ten. About a quarter of those were measured as diffusivities, which we multiplied by our own heat capacities. For 19 oxide and nitride films the median was 0.8 too, but that range was 0.5 to 1.6, and it predicted the changes between one laboratory's films no better than assuming none. In–Zn and In–Ga–Zn oxides read 0.45 to 0.75, and no oxide of Hf or Zr could be checked. Other temperatures are nearly unchecked, and the cold values can be much lower still, as Si₃N₄'s was at 100 K.", "at_300_k_w_per_m_k": 0.732, "along_x_y_and_z_at_300_k_w_per_m_k": [0.758, 0.712, 0.726], "by_temperature_w_per_m_k": {"100 K": 0.377, "150 K": 0.507, "200 K": 0.605, "250 K": 0.678, "300 K": 0.732, "400 K": 0.803, "500 K": 0.844, "600 K": 0.869}}, "dielectric_response": {"method": "Perturbation theory in r²SCAN+rVV10 by our DFT code, on a shifted 2×2×2 mesh, with the ions' part from the harmonic modes at Γ. One soft mode can dominate that part in a cell.", "known_error": "These weren't themselves checked against measurements. In 356 oxide cells both constants were a median 2% above those of a method in VASP, whose static constant erred by about 25% against measured oxides. That one was 1.6 to 1.8 times too high for five of nine films with much La or Zr, and only 0.4 to 0.6 of the four highest measured constants, those of Nb₂O₅, SrTa₂O₆, LaLuO₃ and a bismuth borate.", "electronic_dielectric_constant": 4.29, "static_dielectric_constant": 18.7, "mean_born_charges_e": {"Hf": 5.19, "O": -2.49, "Ta": 6.03}}, "run_times": ["r²SCAN+rVV10 relaxation, perturbation theory with a field and Allen–Feldman sums in our DFT code (98 atoms): 694 s on 16 vCPUs (AMD EPYC)."]}